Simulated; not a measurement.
{"material": "amorphous SiO₂/largely crystalline HfO₂ with an oxide layer of 75% Sr and 25% Lu", "family": "dipole layers between amorphous silica and largely crystalline hafnia", "design": {"dopant": "Sr", "codopant": "Lu", "share": 25}, "added_cations_1e14_per_cm2": {"Lu": 1.81, "Sr": 5.44}, "method": "Learned potentials made this structure. NEP89 quenched the two films, and PET-MAD relaxed them, and then, with every mass set to 25 u, melted the middle of the stack at 5000 K, held it at 3200 K for 4.5 ps, cooled it to 1400 K in 9 ps and then to 100 K, and relaxed it. r²SCAN at 500 eV (PAW, Γ point, dipole correction) then relaxed it for up to 12 steps, towards 0.12 eV/Å. Atoms tagged 0 stayed where the potentials put them, and those tagged 2 moved as one body. The undoped stacks' and crystalline oxides' values were calculated beforehand in the DFT code, with the same PAW files. A threshold shift is the vacuum step of a blank, which is the same stack with a layer of HfO₂, less this stack's.", "check_against_measurements": "This method missed its check: for six elements, differences between mean shifts were 0.32 V off, where 0.25 was allowed and predicting no change gives 0.44. That supports a large change's direction, and not its size. The other quantities are unchecked. No measured shift was compared for Lu. Measured with Sr alone, in other stacks: the most negative of five caps of unknown dose (Kirsch et al., Applied Physics Letters, 2008), whose shifts were 0.25 to 0.6 V in size (Sivasubramani et al., VLSI Symposium 2007).", "limits": "There is no silicon channel, gate metal or fixed charge, and the layer was put at the interface by hand. The potentials have no explicit long-range electrostatics. PET-MAD's energies favour large dipoles more than r²SCAN's do, so it probably exaggerates differences between layers. The slab's free faces can set its gap. The melt's height is fixed by an assumed volume for each oxide, which the added thickness mostly repeats.", "note": "This is one small glass. Its step scatters from glass to glass by 0.6 to 1.2 V, depending on the layer, so only the mean of many is a prediction. A state's shares are as the DFT code divides it among the atoms, and another division would give other shares.", "zero_of_the_shifts": "The blank only adds HfO₂ to HfO₂, which should shift nothing, yet its vacuum step lies 0.26 ± 0.05 V from that of the stack with no layer, for an unknown cause. So the zero of these shifts is unsure by about that much, and those from the blank were mostly more negative than the measured ones.", "threshold_shift_of_all_cells_V": {"mean": -1.041, "standard_error": 0.085, "cells": 128, "mean_from_the_stack_with_no_layer": -0.776}, "r2SCAN": {"vacuum_step_hafnia_less_silica_eV": 0.271, "slab_gap_eV": 3.682, "highest_filled_state_shares": {"O": 0.95, "Si": 0.0, "Hf": 0.05, "Sr": 0.0, "Lu": 0.0}, "lowest_empty_state_shares": {"O": 0.67, "Si": 0.12, "Hf": 0.01, "Sr": 0.1, "Lu": 0.1}, "threshold_shift_V": -1.666, "largest_force_left_eV_per_angstrom": 0.12, "dopants": {"Lu": {"effective_coordination_number": 4.2, "oxygen_bond_angstrom": 2.127, "share_of_its_oxygens_on_Si": 1.0, "share_of_its_oxygens_on_Hf": 0.0}, "Sr": {"effective_coordination_number": 5.66, "oxygen_bond_angstrom": 2.56, "share_of_its_oxygens_on_Si": 0.64, "share_of_its_oxygens_on_Hf": 0.48}}, "Si_O_Si_bridges": 39, "oxygens_on_one_Si": 19, "O_O_bonds": 0}, "structure_from_the_learned_potentials": {"cell_angstrom": [10.5, 10.5, 29.0], "elements": "O O Si O Si O O O O O Si Si O O O O O O O Si O O Si O O O O O Si O O O O Si O Si O Si O O Si O O O Si O O O Si O Si Si Si Si Si O O O O O O O O O Si Si Si Si O Si O Si O O O Hf O O O O O O O Hf Hf O O O O O Hf Hf O O O O O O Hf Hf O O Hf O Hf O O Hf Hf O Hf Hf O O Hf O Hf O O Hf O O O O O O Hf O Hf O O Hf O O O Hf O Hf Hf O O Hf Hf O O O O Sr Sr Lu O O Sr Sr Sr O O Sr O Lu O", "tags": "11101100100001111100010011001010101110101001101101000000001100000111111121221212111222211121221111211111122112211222122221212222112211121122211211111111111111111", "positions_angstrom": [[5.472, 6.948, 18.772], [10.237, 0.998, 8.737], [1.261, 0.667, 9.23], [2.556, 7.418, 8.691], [9.968, 3.616, 10.961], [8.92, 4.403, 11.889], [2.048, 0.667, 7.864], [3.734, 3.728, 5.93], [1.463, 9.632, 9.814], [0.396, 8.59, 7.646], [4.088, 7.032, 8.34], [5.14, 9.681, 6.811], [4.251, 5.845, 7.253], [3.701, 9.582, 13.994], [7.935, 0.154, 9.605], [3.828, 5.394, 20.131], [0.351, 7.448, 10.147], [10.154, 6.949, 12.648], [7.866, 5.01, 7.541], [4.957, 4.532, 6.615], [5.914, 10.472, 8.013], [9.148, 2.16, 10.736], [1.022, 4.642, 8.504], [4.654, 8.32, 7.551], [6.259, 1.696, 12.792], [6.35, 8.847, 10.179], [7.579, 8.41, 7.842], [7.849, 2.363, 8.281], [9.813, 10.251, 14.778], [9.134, 9.117, 5.769], [7.738, 8.674, 18.825], [1.551, 3.405, 7.592], [7.072, 4.305, 9.934], [1.189, 8.236, 8.994], [8.993, 8.942, 11.453], [9.535, 7.466, 11.192], [4.444, 8.21, 11.867], [7.139, 3.821, 8.361], [4.149, 3.448, 12.335], [9.204, 5.132, 5.398], [6.267, 8.212, 18.184], [6.347, 9.361, 5.736], [3.873, 10.435, 6.138], [10.256, 4.111, 9.432], [5.577, 7.554, 10.865], [7.524, 7.031, 5.655], [6.43, 6.501, 11.682], [2.214, 4.895, 9.547], [2.306, 0.413, 6.28], [5.356, 3.353, 14.678], [7.704, 5.474, 5.993], [7.001, 9.549, 8.836], [0.225, 5.644, 5.786], [2.143, 3.384, 6.05], [7.676, 8.526, 6.216], [5.615, 3.677, 7.832], [6.231, 4.824, 5.586], [2.024, 1.841, 5.547], [4.87, 6.714, 9.683], [1.959, 1.54, 10.343], [0.423, 7.21, 5.33], [0.58, 5.734, 7.38], [1.295, 9.807, 5.614], [1.266, 4.502, 5.221], [0.193, 8.676, 6.055], [4.882, 8.569, 13.485], [7.485, 5.188, 11.301], [8.811, 1.5, 9.28], [0.784, 3.503, 11.918], [0.154, 7.341, 14.148], [9.713, 6.772, 15.376], [5.634, 3.189, 13.049], [9.163, 6.94, 21.944], [1.682, 6.867, 14.252], [7.413, 9.692, 23.718], [5.666, 8.403, 23.338], [1.755, 1.942, 18.808], [2.167, 4.42, 21.754], [3.949, 5.321, 16.142], [3.917, 2.01, 23.776], [8.53, 3.912, 15.937], [5.359, 9.588, 18.152], [4.832, 7.255, 14.372], [9.169, 3.161, 23.342], [0.415, 0.576, 22.244], [5.671, 4.411, 21.757], [0.419, 2.01, 23.771], [6.87, 7.764, 16.72], [0.384, 0.277, 20.164], [7.595, 3.569, 19.398], [9.164, 8.404, 23.336], [9.136, 4.934, 19.616], [3.91, 9.694, 23.712], [7.414, 7.252, 23.764], [3.284, 2.196, 16.098], [8.86, 9.516, 15.811], [3.731, 0.653, 20.028], [9.943, 3.724, 18.174], [7.415, 5.82, 22.238], [8.916, 8.022, 17.159], [7.259, 0.598, 20.089], [1.305, 6.243, 17.281], [5.839, 5.043, 19.48], [2.716, 4.227, 18.26], [2.157, 6.231, 19.074], [3.912, 7.254, 23.764], [3.915, 4.449, 23.71], [2.88, 3.108, 19.905], [1.495, 1.757, 16.78], [0.41, 9.695, 23.708], [3.913, 5.823, 22.238], [7.924, 2.833, 17.578], [4.75, 2.955, 19.231], [7.419, 2.007, 23.779], [3.916, 0.576, 22.25], [0.417, 4.45, 23.705], [4.366, 3.672, 17.012], [5.669, 9.662, 21.759], [2.166, 6.942, 21.94], [5.669, 3.158, 23.344], [2.168, 1.69, 21.956], [2.135, 10.392, 17.287], [5.665, 6.936, 21.948], [6.115, 1.764, 17.33], [2.162, 9.666, 21.754], [9.167, 4.415, 21.754], [2.168, 3.162, 23.34], [5.668, 1.687, 21.963], [2.055, 10.086, 19.246], [10.211, 9.004, 18.309], [9.166, 1.69, 21.958], [7.416, 0.573, 22.251], [8.91, 1.157, 17.997], [0.516, 5.696, 20.091], [2.53, 8.151, 19.029], [2.164, 8.406, 23.333], [0.884, 3.632, 15.62], [5.586, 0.862, 19.097], [0.414, 5.825, 22.232], [7.42, 4.448, 23.712], [9.159, 9.665, 21.757], [9.081, 10.263, 19.401], [10.31, 4.997, 16.642], [0.415, 7.254, 23.76], [6.681, 4.359, 12.622], [6.289, 9.369, 13.402], [8.99, 0.503, 13.589], [2.786, 4.636, 14.237], [9.533, 2.877, 13.977], [7.584, 10.408, 12.147], [8.531, 6.374, 10.593], [0.262, 0.939, 15.355], [5.296, 0.807, 15.048], [6.438, 5.722, 15.293], [3.076, 7.811, 16.122], [6.157, 4.498, 17.524], [0.263, 9.018, 14.153], [2.013, 9.082, 12.309], [7.471, 5.941, 20.186], [2.649, 3.381, 10.889], [9.047, 6.126, 17.942]]}, "structure_after_r2SCAN": {"cell_angstrom": [10.5, 10.5, 29.0], "elements": "O O Si O Si O O O O O Si Si O O O O O O O Si O O Si O O O O O Si O O O O Si O Si O Si O O Si O O O Si O O O Si O Si Si Si Si Si O O O O O O O O O Si Si Si Si O Si O Si O O O Hf O O O O O O O Hf Hf O O O O O Hf Hf O O O O O O Hf Hf O O Hf O Hf O O Hf Hf O Hf Hf O O Hf O Hf O O Hf O O O O O O Hf O Hf O O Hf O O O Hf O Hf Hf O O Hf Hf O O O O Sr Sr Lu O O Sr Sr Sr O O Sr O Lu O", "tags": "11101100100001111100010011001010101110101001101101000000001100000111111121221212111222211121221111211111122112211222122221212222112211121122211211111111111111111", "positions_angstrom": [[5.718, 6.952, 18.427], [10.241, 0.989, 8.727], [1.258, 0.648, 9.231], [2.556, 7.418, 8.691], [9.961, 3.655, 10.885], [8.942, 4.45, 11.822], [2.048, 0.667, 7.864], [3.734, 3.728, 5.93], [1.448, 9.621, 9.812], [0.396, 8.59, 7.646], [4.088, 7.032, 8.34], [5.14, 9.681, 6.811], [4.251, 5.845, 7.253], [3.894, 9.568, 14.0], [7.932, 0.168, 9.58], [4.086, 5.364, 19.753], [0.318, 7.377, 10.033], [10.098, 6.887, 12.497], [7.866, 5.01, 7.541], [4.957, 4.532, 6.615], [5.914, 10.472, 8.013], [9.155, 2.188, 10.7], [1.022, 4.642, 8.504], [4.654, 8.32, 7.551], [6.236, 1.636, 12.638], [6.355, 8.849, 10.158], [7.579, 8.41, 7.842], [7.849, 2.363, 8.281], [9.92, 10.309, 14.56], [9.134, 9.117, 5.769], [7.941, 8.69, 18.491], [1.551, 3.405, 7.592], [7.046, 4.281, 9.916], [1.189, 8.236, 8.994], [8.991, 8.924, 11.298], [9.513, 7.438, 11.062], [4.47, 8.233, 11.801], [7.139, 3.821, 8.361], [4.19, 3.452, 12.309], [9.204, 5.132, 5.398], [6.491, 8.221, 17.825], [6.347, 9.361, 5.736], [3.873, 10.435, 6.138], [10.219, 4.125, 9.353], [5.604, 7.546, 10.837], [7.524, 7.031, 5.655], [6.448, 6.499, 11.675], [2.217, 4.899, 9.533], [2.306, 0.413, 6.28], [5.518, 3.294, 14.605], [7.704, 5.474, 5.993], [7.001, 9.549, 8.836], [0.225, 5.644, 5.786], [2.143, 3.384, 6.05], [7.676, 8.526, 6.216], [5.615, 3.677, 7.832], [6.231, 4.824, 5.586], [2.024, 1.841, 5.547], [4.904, 6.7, 9.657], [1.969, 1.492, 10.363], [0.423, 7.21, 5.33], [0.58, 5.734, 7.38], [1.295, 9.807, 5.614], [1.266, 4.502, 5.221], [0.193, 8.676, 6.055], [4.98, 8.501, 13.41], [7.489, 5.186, 11.251], [8.817, 1.505, 9.267], [0.804, 3.523, 11.781], [0.268, 7.431, 13.859], [9.963, 6.82, 15.142], [5.682, 3.133, 12.97], [9.418, 6.936, 21.579], [1.841, 7.138, 13.852], [7.669, 9.688, 23.353], [5.921, 8.4, 22.973], [2.014, 1.849, 18.528], [2.423, 4.416, 21.389], [4.207, 5.334, 16.022], [4.173, 2.006, 23.412], [8.809, 3.928, 15.645], [5.577, 9.598, 17.732], [4.865, 7.133, 14.198], [9.425, 3.157, 22.977], [0.67, 0.572, 21.879], [5.927, 4.408, 21.392], [0.674, 2.006, 23.406], [7.106, 7.756, 16.376], [0.627, 0.259, 19.825], [7.864, 3.554, 19.09], [9.419, 8.4, 22.972], [9.396, 4.926, 19.292], [4.166, 9.69, 23.347], [7.67, 7.248, 23.4], [3.558, 2.034, 15.94], [9.034, 9.57, 15.633], [3.998, 0.607, 19.69], [10.232, 3.714, 17.871], [7.67, 5.817, 21.873], [9.148, 7.987, 16.88], [7.525, 0.603, 19.729], [1.572, 6.26, 16.905], [6.103, 5.041, 19.123], [2.845, 4.153, 17.942], [2.424, 6.186, 18.704], [4.168, 7.25, 23.399], [4.17, 4.445, 23.345], [3.124, 3.091, 19.567], [1.734, 1.736, 16.523], [0.666, 9.691, 23.344], [4.169, 5.819, 21.873], [8.216, 2.82, 17.285], [4.984, 2.917, 18.851], [7.675, 2.004, 23.414], [4.171, 0.572, 21.885], [0.672, 4.447, 23.34], [4.649, 3.607, 16.672], [5.924, 9.658, 21.394], [2.421, 6.938, 21.575], [5.925, 3.154, 22.98], [2.423, 1.686, 21.591], [2.29, 10.327, 16.975], [5.92, 6.932, 21.583], [6.457, 1.714, 17.05], [2.418, 9.662, 21.389], [9.423, 4.411, 21.39], [2.424, 3.158, 22.975], [5.924, 1.683, 21.598], [2.302, 10.057, 18.96], [10.451, 8.927, 18.033], [9.421, 1.686, 21.593], [7.672, 0.569, 21.886], [9.268, 1.167, 17.667], [0.776, 5.722, 19.73], [2.819, 8.121, 18.645], [2.42, 8.402, 22.968], [1.185, 3.643, 15.322], [5.841, 0.847, 18.779], [0.67, 5.821, 21.867], [7.675, 4.444, 23.348], [9.415, 9.661, 21.393], [9.339, 10.252, 19.061], [10.583, 4.979, 16.347], [0.671, 7.251, 23.395], [6.698, 4.324, 12.534], [6.411, 9.249, 13.304], [8.997, 0.588, 13.467], [3.092, 5.066, 14.043], [9.851, 2.865, 13.79], [7.618, 10.398, 12.045], [8.476, 6.368, 10.462], [0.493, 0.934, 15.034], [5.571, 0.67, 14.996], [6.676, 5.712, 15.057], [3.151, 8.077, 16.03], [6.451, 4.439, 17.2], [0.266, 9.097, 13.799], [2.207, 9.378, 12.3], [7.726, 5.943, 19.828], [2.698, 3.362, 10.853], [9.293, 6.093, 17.621]]}, "run_times": ["melt and quench of 2 cells with the learned potential PET-MAD, 64 runs (161 atoms): 2,335 to 5,266 s each on 4 vCPUs (AMD EPYC, Intel Xeon).", "r²SCAN relaxation, 128 runs (161 atoms): 110 to 1,275 s each on 16 vCPUs (AMD EPYC, Intel Xeon).", "HSE06 single point, 4 runs (161 atoms): 382 to 676 s each on 16 vCPUs (AMD EPYC)."]}